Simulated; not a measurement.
{"formula": "NbFeB", "space_group": "P-62m", "property": "relaxed structure and formation energy", "method": {"name": "r²SCAN", "program": "dft", "known_error": "On magnetic metals in our tests, it missed measured formation enthalpies by 0.08 eV per atom and volumes by 2% on average."}, "notes": ["A learned potential took the relaxation's first steps, and DFT finished it. No distortion of lower symmetry was looked for, except any that an order of spins or orbitals brings, so the crystal may be unstable against one.", "The hull is built from a list of measured and predicted phases of these elements, in the same method. Most of those were relaxed by a learned potential and then loosely by DFT, which in a few left the potential's cell as it was.", "In our tests the cohesive energies of 22 transition metals missed by 0.4 eV per atom on average, and a compound carries its elements' errors in proportion.", "The states at the Fermi level are averaged over about 0.1 eV.", "A label such as B1 counts that element's sites, in the structure's order.", "The formation energy is relative to bcc Nb, ferromagnetic bcc Fe and α-rhombohedral B.", "A real form can lie above another if it is made at high pressure or temperature. DFT can also misrank two forms, as r²SCAN puts rutile above anatase, and hcp Co above bcc.", "r²SCAN puts the magnetic metals Cr, Fe and Co too low in energy beside many of their compounds, so one that has been made can seem unstable, most of all where that element is among its competing phases. In our tests, the formation energies of CoSb, Co₂P, Zr₂Co, HfCo₂, FeGe, FeSi and Cr₃Si lay about 0.1 to 0.2 eV per atom above measured ones, but those of Pt's alloys with Cr or Fe (CrPt₃, FePt, FePt₃ and Fe₃Pt) lay about as far below.", "r²SCAN can give a metal moments that are too large, or that the real one lacks, and can choose the wrong order."], "caution": "Some of these results are doubtful; see the notes after them.", "values": {"formation_energy_eV_per_atom": -0.505, "energy_above_hull_meV_per_atom": 62, "cohesive_energy_eV_per_atom": 6.27, "band_gap_eV": 0.0, "states_at_fermi_level_per_eV_per_atom": 0.4, "unenhanced_sommerfeld_coefficient_mJ_per_K2_per_mol_of_atoms": 0.95, "density_g_per_cm3": 7.94, "volume_Å3_per_atom": 11.12, "magnetic_order": "ferrimagnetic", "kind_of_order_is_decided_in_this_method": true, "net_moment_μB_per_formula_unit": 0.36, "dimensions_of_bonding": 3, "is_polar": false, "nearest_neighbours_Å": {"Fe–B": 2.16, "Nb–B": 2.42}, "neighbours": {"Nb": "5 B (4 at 2.42 and 1 at 2.47 Å), 6 Fe (2 at 2.63 and 4 at 2.67 Å) and 6 Nb (4 at 3.16 and 2 at 3.17 Å)", "Fe": "4 B (2 at 2.16 and 2 at 2.33 Å), 2 Fe at 2.54 Å and 6 Nb (2 at 2.63 and 4 at 2.67 Å) [FeB₄ tetrahedron, angles 94 to 117°]", "B1": "6 Fe at 2.16 Å and 3 Nb at 2.47 Å [BFe₆Nb₃ tricapped trigonal prism]", "B2": "3 Fe at 2.33 Å and 6 Nb at 2.42 Å"}, "lowest_mixture_of_other_formulas": [{"formula": "NbB", "space_group": "Cmcm", "share_of_atoms": 0.667, "formation_energy_eV_per_atom": -0.851, "structure_is_from": "the Materials Project"}, {"formula": "Fe", "share_of_atoms": 0.333}], "energy_above_that_mixture_meV_per_atom": 62}, "measured": ["Measured: volume 11.22 Å³/atom (diffraction)."], "structure": {"cell": {"a": 6.036, "c": 3.171}, "sites": [["Nb", "3f", 0.4094, 0, 0], ["Fe", "3g", 0.7569, 0, 0.5], ["B", "1a", 0, 0, 0], ["B", "2d", "1/3", "2/3", 0.5]], "relaxed_in": "r²SCAN", "before_relaxation": {"source": "a calculated one from the Materials Project", "space_group": "P-62m", "cell": {"a": 6.013, "c": 3.172}, "sites": [["Nb", "3f", 0.4094, 0, 0], ["Fe", "3g", 0.7594, 0, 0.5], ["B", "1a", 0, 0, 0], ["B", "2d", "1/3", "2/3", 0.5]]}}, "notes_on_the_results": {"notes": ["Another structure of this formula, one built by analogy in space group Cmcm, lies 9 meV per atom below the crystal. That structure has a formation energy of −0.514 eV per atom and 11.6 Å³ per atom, and is listed with 6 atoms in its primitive cell. On its own mesh of k-points, that structure's gap is zero in r²SCAN (a full calculation may find another magnetic order).", "The relaxed crystal is itself among the listed phases, one from the Materials Project, and the Materials Project or the COD lists a sample in its space group.", "A non-collinear magnetic order, of which none was calculated, is likely to be lower.", "In its magnetic order, a distortion shifts atoms by up to 0.01 Å, which is averaged out in the structure that is given."]}, "run_times": {"relaxation_and_ground_state": ["r²SCAN single point, 12 runs (9 atoms): from 12 s (637 k-points, light settings) to 81 s (1,296 k-points, spin-polarised) on 4 vCPUs (AMD EPYC), summing to 9.0 min.", "r²SCAN single point, 15 runs (spin-polarised): from 12 s (18 atoms, 7×7×7 k-mesh, light settings) to 2.0 min (18 atoms, 312 k-points, light settings) on 16 vCPUs, summing to 11 min.", "r²SCAN relaxation, 7 runs (spin-polarised): from 21 s (9 atoms, 432 k-points, 4 steps) to 12 min (18 atoms, 200 k-points, 7 steps) on 16 vCPUs, summing to 22 min.", "r²SCAN relaxation, with its SCF unconverged (18 atoms, 200 k-points, spin-polarised): 5.1 min on 16 vCPUs (Intel Xeon).", "r²SCAN single point with band energies (9 atoms, 864 k-points, bands at 370 k-points, spin-polarised): 72 s on 16 vCPUs (AMD EPYC).", "Together these used 11 vCPU-hours."]}}